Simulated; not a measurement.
{"step": "SiF3* → SiF2* + F*", "face": "Rh(111)", "about": "Part of a network of reactions for the thermal atomic layer deposition of Rh on itself. The slab was cut from the crystal at rev-vdW-DF2's lattice (a = 3.811 Å), and is 6.6 Å thick, with its lowest 50% of atoms held. In rev-vdW-DF2's tests of this slab with Cl, CO and an adatom, a finer k-mesh than the energies' moved an energy of adsorption by up to 0.01 eV (0.6%), a wider cell (where the site was the same) by 0.04 eV (2.1%), and more held layers by 0.06 eV (3.0%), where the percentages are of those energies' mean size. The clean slab has no moment in rev-vdW-DF2, but r²SCAN+rVV10 has a magnetic state that is 3 meV an atom lower, which isn't used.", "method": "Plane-wave PAW DFT in our DFT code. rev-vdW-DF2 made the structures and vibrations, from starts that learned potentials proposed, and r²SCAN+rVV10, optB88-vdW and RPBE are single points on those structures. optB88-vdW is close kin to rev-vdW-DF2, so their agreement shows little, and RPBE has no dispersion, so it binds large fragments too weakly. A star marks what is adsorbed. Each fragment is alone in its cell on a clean face, where a film that grows is crowded and rough. Energies are electronic, with no zero-point energy unless they say so. The slab is Rh64, with its lowest 32 atoms held, in a cell of 1.01 nm² by 22.5 Å, with a dipole correction. Its k-mesh is 2×2 shifted for structures and 3×3 shifted for energies, which are extrapolated from a Gaussian smearing of 0.2 eV. Each energy had a search for lower electronic states. rev-vdW-DF2's also tested for a magnet, and the other methods have spin only where it found one. Wavenumbers are with the slab held still, so by the reduced mass the stretch of a bond to one of its atoms is too low, by up to about half where that atom is much the lighter. Reactants and products are each at their lowest found, and apart, from runs that aren't among those timed here. Atoms count as bonded within 1.22 times the sum of their covalent radii plus 0.1 Å, and hollows of different stacking aren't told apart.", "search": "The learned potential PET-MAD began 18 scans and 40 guesses with the bonds half made, and refined the lowest, which it also tried at 24 other places. Another learned potential climbed from 32 copies of the lowest tops. DFT tried 3 of the lowest paths, and a lower one may exist. Moves between sites and conformers are taken to be faster than the step. One calculator jumped between all these structures, which is the likely cause of any warning on its trajectory's energy.", "known_errors": ["Against 15 barriers of small molecules on Ru, Rh, Ir and NiAl, derived from measurements (three are those of functionals that match molecular beams, one of them RPBE), the mean absolute error was 0.41 eV (46% of the mean size) in rev-vdW-DF2, 0.50 (55%) in r²SCAN+rVV10, 0.35 (39%) in optB88-vdW and 0.16 (18%) in RPBE. On average rev-vdW-DF2 put the 7 from the gas 0.56 eV (77%) too low, the 5 splittings on the surface 0.29 eV (31%) too low and the 3 recombinations 0.28 eV (22%) too high. In rev-vdW-DF2, 29 differences between them of over 0.2 eV (0.87 on average) were 58% off, and 86% had the right sign. So rev-vdW-DF2 missed our pass mark (0.2 eV and 25%, with differences under 50% off and 85% right in sign). RPBE met it. Trends between faces are barely tested. No measured case had a halogen, a precursor or a large ligand, or was on Mo or a silicide.", "A random 162 steps were searched again on PET-MAD alone, about three times as hard and from another seed. In rev-vdW-DF2 its top was over 0.1 eV lower (about 14% of a typical barrier) in 24, and that much higher in 11. Only 10 of the lower ones were converged saddles that lead to the products, and those were at most 0.5 eV lower.", "As a test of the program alone, VASP made r²SCAN+rVV10 single points on the same structures for 1099 steps of smaller fragments without spin. Its barriers differed from our DFT code's by a mean 0.004 eV (0.6% of their mean size), and by at most 0.03."], "outcome": "The top is a saddle that was converged on DFT's forces, with a negative curvature along its mode. DFT relaxations from its two sides gave the structures before and after it. Those could stop at 0.05 eV/Å, so either may be a shelf and no true minimum.", "top_above_the_reactants_eV": {"rev-vdW-DF2": 1.33, "r²SCAN+rVV10": 1.32, "optB88-vdW": 1.39, "RPBE": 1.49, "range": "0.17 eV, 12% of their mean size (0.07 eV without RPBE)"}, "reaction_energy_eV": {"rev-vdW-DF2": 1.01, "r²SCAN+rVV10": 0.95, "optB88-vdW": 1.07, "RPBE": 1.19, "range": "0.24 eV, 23% of their mean size (0.12 eV without RPBE)", "signs": "agree"}, "rates": {"about": "By transition-state theory, at kT/h over the highest in free energy of the top and the two sides, with no tunnelling, diffusion or count of equivalent paths. Where two fragments meet, a constant is per site, and is to be multiplied by both coverages. The adsorbate's atoms vibrate harmonically on a rigid slab, with imaginary modes and those under 50 cm⁻¹ raised to that, which understates the entropy of what is loosely bound.", "°C": [200, 300, 400], "forward": {"rev-vdW-DF2_zero_point_change_to_the_top_eV": -0.04, "rev-vdW-DF2_prefactor_over_the_top_at_300_°C_per_s": "4.0e+12", "log10_rate_constant_per_s": {"rev-vdW-DF2": [-1.2, 1.3, 3.0], "r²SCAN+rVV10": [-1.1, 1.3, 3.1], "optB88-vdW": [-1.8, 0.8, 2.6], "RPBE": [-2.9, -0.1, 1.8], "range": [1.8, 1.4, 1.3], "range_without_RPBE": [0.7, 0.5, 0.5]}}, "backward": {"rev-vdW-DF2_zero_point_change_to_the_top_eV": 0.0, "rev-vdW-DF2_prefactor_over_the_top_at_300_°C_per_s": "3.0e+12", "log10_rate_constant_per_s": {"rev-vdW-DF2": [9.0, 9.7, 10.1], "r²SCAN+rVV10": [8.5, 9.2, 9.7], "optB88-vdW": [9.1, 9.7, 10.1], "RPBE": [9.3, 9.8, 10.2], "range": [0.8, 0.6, 0.5], "range_without_RPBE": [0.6, 0.5, 0.4]}}}, "in_rev-vdW-DF2": {"apart": {"SiF3*": "Si to 1 Rh", "F*": "F to 3 Rh", "SiF2*": "Si to 3 Rh"}, "along_the_path": {"before": {"eV_against_the_top_on_the_structures_mesh": -1.29, "parting_F1–Si2_Å": 1.61, "bonded": "Si to 1 Rh"}, "top": {"eV_against_the_top_on_the_structures_mesh": 0.0, "parting_F1–Si2_Å": 2.49, "bonded": "F to 1 Rh; Si to 2 Rh"}, "after": {"eV_against_the_top_on_the_structures_mesh": -0.17, "parting_F1–Si2_Å": 3.23, "bonded": "F to 3 Rh; Si to 3 Rh"}}, "at_the_top": {"bonds_to_the_slab_Å": {"F1–Rh(s)": [2.08], "Si2–Rh(s)": [2.29, 2.36]}, "own_bonds_Å": {"Si2–F3": 1.6, "Si2–F4": 1.6}, "bader_charge_e": -0.05, "bader_charges_e": {"F1": -0.62, "Si2": 2.25, "F3": -0.84, "F4": -0.84}, "work_function_eV": {"clean": 5.43, "with_it": 6.01}, "d_band_centre_of_the_bonded_atoms_when_clean_eV": -1.77, "largest_move_of_a_slab_atom_Å": 0.13, "wavenumbers_cm-1": "177i 40 67 119 124 136 202 243 366 401 831 866", "structure_Å": "F1 0.00 0.00 1.94; Si2 1.15 -2.21 1.95; F3 0.01 -2.77 2.93; F4 2.21 -1.57 2.97; Rh(s) 0.42 -0.91 0.12; Rh(s) 1.82 -3.31 0.07"}}, "run_times": ["a search for a fragment's poses with the learned potential PET-MAD (68 atoms): 342 s on 16 vCPUs (AMD EPYC).", "a search for a step's saddles with the learned potential PET-MAD (68 atoms): 1,154 s on 16 vCPUs (Intel Xeon).", "rev-vdW-DF2 search for a saddle and its ends in our DFT code, with the learned potential PET-MAD choosing the steps, 2 runs (68 atoms): 301 to 438 s each on 16 vCPUs (AMD EPYC).", "rev-vdW-DF2 relaxation of a slab in our DFT code (64 atoms): 27 s on 16 vCPUs (AMD EPYC).", "rev-vdW-DF2 single point on a slab in our DFT code, with a search for lower electronic states, 3 runs (64 to 68 atoms): 21 to 326 s each on 16 vCPUs (AMD EPYC).", "r²SCAN+rVV10 single point on a slab in our DFT code, with a search for lower electronic states, 2 runs (64 to 68 atoms): 103 to 132 s each on 16 vCPUs (AMD EPYC).", "optB88-vdW single point on a slab in our DFT code, with a search for lower electronic states, 2 runs (64 to 68 atoms): 43 to 136 s each on 16 vCPUs (AMD EPYC, Intel Xeon).", "RPBE single point on a slab in our DFT code, with a search for lower electronic states, 2 runs (64 to 68 atoms): 26 to 123 s each on 16 vCPUs (AMD EPYC, Intel Xeon).", "searches for saddles and their ends with a learned potential, and not DFT (68 atoms): 15 s on one shared H100.", "rev-vdW-DF2 force constants of an adsorbate by finite differences in our DFT code (68 atoms): 872 s on 16 vCPUs (Intel Xeon)."]}